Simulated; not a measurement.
{"material": "amorphous SiO₂/largely crystalline HfO₂ with an oxide layer of 75% Dy and 25% Na", "family": "dipole layers between amorphous silica and largely crystalline hafnia", "design": {"dopant": "Na", "codopant": "Dy", "share": 75}, "added_cations_1e14_per_cm2": {"Dy": 5.44, "Na": 1.81}, "method": "Learned potentials made this structure. NEP89 quenched the two films, and PET-MAD relaxed them, and then, with every mass set to 25 u, melted the middle of the stack at 5000 K, held it at 3200 K for 4.5 ps, cooled it to 1400 K in 9 ps and then to 100 K, and relaxed it. r²SCAN in our DFT code at 500 eV (PAW, Γ point, dipole correction) then relaxed it for up to 12 steps, towards 0.12 eV/Å. Atoms tagged 0 stayed where the potentials put them, and those tagged 2 moved as one body. The undoped stacks' and crystalline oxides' values were calculated beforehand in our DFT code, with the same PAW files. A threshold shift is the vacuum step of a blank, which is the same stack with a layer of HfO₂, less this stack's. The learned potential is poor for open 4f shells, so it melted Y in place of Dy, and only the DFT relaxation tells the two apart. There Dy is trivalent, with its 4f electrons held in the core, so their levels are left out of the gap.", "check_against_measurements": "This method missed its check: for six elements, differences between mean shifts were 0.32 V off, where 0.25 was allowed and predicting no change gives 0.44. That supports a large change's direction, and not its size. The other quantities are unchecked. Measured with Dy alone, in other stacks: about −0.25 V from a 1 nm cap, of which an unknown share reached the interface (Van Elshocht et al., Journal of Vacuum Science and Technology B 27, 209, 2009). No measured shift was compared for Na.", "limits": "There is no silicon channel, gate metal or fixed charge, and the layer was put at the interface by hand. The potentials have no explicit long-range electrostatics. PET-MAD's energies favour large dipoles more than r²SCAN's do, so it probably exaggerates differences between layers. The slab's free faces can set its gap. The melt's height is fixed by an assumed volume for each oxide, which the added thickness mostly repeats.", "note": "This is one small glass. Its step scatters from glass to glass by 0.6 to 1.2 V, depending on the layer, so only the mean of many is a prediction. A state's shares are as our DFT code divides it among the atoms, and another division would give other shares.", "caution": "Some of these results are doubtful; see the notes after them.", "zero_of_the_shifts": "The blank only adds HfO₂ to HfO₂, which should shift nothing, yet its vacuum step lies 0.26 ± 0.05 V from that of the stack with no layer, for an unknown cause. So the zero of these shifts is unsure by about that much, and those from the blank were mostly more negative than the measured ones.", "threshold_shift_of_all_cells_V": {"mean": -0.84, "standard_error": 0.089, "cells": 127, "mean_from_the_stack_with_no_layer": -0.579}, "r2SCAN": {"vacuum_step_hafnia_less_silica_eV": -1.812, "slab_gap_eV": 3.76, "highest_filled_state_shares": {"O": 0.95, "Si": 0.02, "Hf": 0.0, "Dy": 0.02, "Na": 0.0}, "lowest_empty_state_shares": {"O": 0.39, "Si": 0.0, "Hf": 0.61, "Dy": 0.0, "Na": 0.0}, "threshold_shift_V": 0.219, "largest_force_left_eV_per_angstrom": 0.112, "dopants": {"Dy": {"effective_coordination_number": 4.99, "oxygen_bond_angstrom": 2.259, "share_of_its_oxygens_on_Si": 0.3, "share_of_its_oxygens_on_Hf": 0.65}, "Na": {"effective_coordination_number": 4.72, "oxygen_bond_angstrom": 2.528, "share_of_its_oxygens_on_Si": 0.58, "share_of_its_oxygens_on_Hf": 0.42}}, "Si_O_Si_bridges": 45, "oxygens_on_one_Si": 7, "O_O_bonds": 0}, "structure_from_the_learned_potentials": {"cell_angstrom": [10.5, 10.5, 29.0], "elements": "O O O Si O O Si O O Si Si Si O O Si Si O Si O Si O Si Si Si O O Si O Si O O O Si Si O O Si O O Si O O Si O O O O O O O O O O Si O Si Si O O Si O O O O O O O O Si O O O O O O O Hf Hf Hf Hf Hf Hf O Hf O Hf O O O O Hf O Hf O O O Hf O O Hf O O O O O O Hf Hf O O O O Hf Hf O O O O O O O O O O Hf O O O O O Hf Hf Hf Hf O Hf O Hf O O O O O Hf Dy O O O O Dy O Na O O Na Dy O Dy Dy Dy O O", "tags": "100100001000001110111101111100100010100001000010111100110001100001110101211222212111111212221122221122111111212121212111212221212211222212121221111111111111111111", "positions_angstrom": [[2.452, 6.296, 13.78], [1.394, 6.51, 7.461], [8.62, 4.161, 5.204], [0.46, 6.323, 11.073], [8.257, 10.079, 8.743], [5.277, 7.773, 5.676], [3.845, 8.242, 6.243], [9.301, 0.424, 6.642], [5.745, 8.861, 9.709], [4.896, 7.31, 8.954], [1.675, 0.043, 8.829], [8.517, 4.153, 8.332], [9.757, 8.275, 7.375], [2.667, 0.768, 7.792], [7.13, 9.666, 9.995], [6.888, 2.191, 10.99], [4.406, 2.811, 14.22], [6.628, 7.547, 6.529], [4.56, 6.286, 10.045], [3.345, 1.043, 11.121], [4.215, 1.736, 9.959], [7.986, 9.097, 12.882], [4.367, 3.67, 6.246], [3.363, 9.047, 12.921], [6.913, 0.604, 10.747], [10.202, 4.895, 11.316], [8.624, 4.479, 11.267], [3.95, 7.66, 12.26], [2.022, 5.938, 6.079], [6.277, 7.185, 8.096], [9.554, 9.502, 13.285], [3.202, 4.806, 6.112], [3.911, 0.792, 6.782], [8.727, 9.536, 7.293], [6.461, 2.813, 9.55], [3.847, 7.892, 7.847], [0.329, 8.448, 13.357], [3.892, 2.138, 5.824], [4.679, 3.568, 7.836], [0.535, 7.675, 8.182], [0.061, 2.708, 6.372], [8.304, 2.868, 11.415], [7.195, 4.681, 5.874], [7.486, 8.92, 6.462], [1.434, 8.998, 8.426], [0.747, 5.16, 5.362], [7.055, 10.258, 13.5], [3.81, 9.864, 6.001], [0.125, 7.051, 9.651], [5.756, 2.633, 12.091], [7.821, 8.8, 11.279], [3.071, 2.343, 12.075], [7.202, 4.192, 7.412], [10.064, 4.243, 6.023], [7.768, 5.254, 12.378], [3.175, 6.17, 12.345], [5.148, 2.332, 8.764], [7.341, 6.294, 5.813], [0.371, 0.977, 8.628], [4.334, 3.23, 12.653], [2.151, 0.244, 10.371], [2.702, 7.331, 5.489], [9.688, 4.899, 7.475], [8.979, 2.593, 8.448], [5.714, 4.137, 5.396], [2.044, 6.044, 11.192], [4.161, 4.835, 12.414], [8.229, 4.889, 9.733], [9.943, 1.676, 7.497], [3.81, 9.132, 14.495], [5.21, 1.019, 7.778], [3.965, 10.402, 12.175], [9.976, 0.901, 23.796], [3.499, 1.847, 16.716], [9.956, 4.501, 20.078], [1.227, 3.294, 21.78], [2.979, 4.712, 22.262], [1.227, 2.049, 23.368], [8.232, 7.294, 23.371], [4.517, 3.53, 16.099], [6.479, 4.713, 22.261], [8.356, 3.231, 19.736], [6.572, 9.746, 16.232], [8.267, 8.416, 19.711], [9.103, 3.954, 15.322], [3.036, 0.662, 18.365], [8.461, 9.544, 18.022], [8.238, 8.543, 21.789], [6.499, 4.139, 20.112], [1.228, 5.822, 21.981], [9.979, 9.958, 22.274], [1.23, 8.544, 21.788], [1.195, 3.119, 19.639], [9.921, 7.274, 19.382], [9.982, 8.59, 23.751], [2.978, 8.592, 23.744], [8.228, 2.047, 23.366], [2.976, 3.344, 23.736], [7.759, 7.792, 13.882], [8.129, 2.704, 16.488], [9.977, 3.343, 23.742], [4.727, 0.574, 21.977], [8.281, 4.224, 17.945], [4.538, 9.669, 18.025], [5.125, 1.483, 18.846], [2.982, 9.699, 20.093], [4.661, 8.296, 19.505], [2.975, 5.644, 18.29], [4.73, 5.826, 21.973], [8.305, 6.782, 16.615], [6.476, 3.343, 23.732], [4.556, 6.951, 17.881], [2.976, 9.96, 22.27], [6.448, 0.178, 18.035], [2.983, 6.149, 23.79], [9.47, 1.215, 16.512], [8.23, 0.57, 21.982], [10.011, 9.733, 20.143], [0.396, 8.045, 14.94], [2.907, 1.978, 19.9], [2.978, 0.904, 23.792], [6.662, 7.236, 19.445], [1.226, 0.572, 21.983], [4.725, 3.3, 21.778], [6.478, 9.961, 22.27], [2.922, 7.172, 19.787], [6.48, 6.15, 23.789], [6.517, 9.749, 19.966], [8.234, 3.294, 21.78], [8.23, 5.823, 21.978], [10.046, 0.548, 18.407], [4.646, 3.138, 19.753], [4.726, 2.05, 23.362], [4.731, 7.296, 23.368], [9.979, 6.148, 23.794], [9.98, 4.709, 22.266], [3.23, 5.123, 16.223], [1.23, 7.295, 23.372], [1.501, 6.993, 17.621], [6.481, 8.592, 23.742], [1.194, 1.726, 18.104], [4.729, 8.548, 21.786], [6.476, 0.903, 23.79], [1.266, 8.369, 19.543], [6.453, 5.774, 17.793], [4.719, 4.257, 18.098], [10.454, 7.266, 12.31], [6.295, 1.905, 16.197], [7.866, 1.667, 18.5], [2.518, 7.335, 15.562], [2.98, 4.488, 20.084], [6.276, 6.752, 11.412], [1.262, 4.385, 18.067], [1.733, 9.117, 12.869], [1.096, 2.691, 16.06], [7.878, 5.568, 14.536], [6.275, 4.689, 15.806], [5.428, 0.345, 14.716], [8.524, 8.837, 15.803], [10.049, 5.748, 17.863], [1.246, 9.769, 18.101], [9.981, 1.955, 19.891]]}, "structure_after_r2SCAN": {"cell_angstrom": [10.5, 10.5, 29.0], "elements": "O O O Si O O Si O O Si Si Si O O Si Si O Si O Si O Si Si Si O O Si O Si O O O Si Si O O Si O O Si O O Si O O O O O O O O O O Si O Si Si O O Si O O O O O O O O Si O O O O O O O Hf Hf Hf Hf Hf Hf O Hf O Hf O O O O Hf O Hf O O O Hf O O Hf O O O O O O Hf Hf O O O O Hf Hf O O O O O O O O O O Hf O O O O O Hf Hf Hf Hf O Hf O Hf O O O O O Hf Dy O O O O Dy O Na O O Na Dy O Dy Dy Dy O O", "tags": "100100001000001110111101111100100010100001000010111100110001100001110101211222212111111212221122221122111111212121212111212221212211222212121221111111111111111111", "positions_angstrom": [[2.842, 6.338, 13.274], [1.394, 6.51, 7.461], [8.62, 4.161, 5.204], [0.566, 6.239, 10.932], [8.257, 10.079, 8.743], [5.277, 7.773, 5.676], [3.845, 8.242, 6.243], [9.301, 0.424, 6.642], [5.745, 8.797, 9.704], [4.896, 7.31, 8.954], [1.675, 0.043, 8.829], [8.517, 4.153, 8.332], [9.757, 8.275, 7.375], [2.667, 0.768, 7.792], [7.139, 9.625, 9.953], [6.949, 2.132, 10.935], [4.524, 3.136, 14.062], [6.628, 7.547, 6.529], [4.539, 6.274, 10.056], [3.346, 1.101, 11.093], [4.163, 1.822, 9.919], [8.174, 9.106, 12.74], [4.367, 3.67, 6.246], [3.559, 9.064, 12.711], [6.893, 0.552, 10.68], [10.347, 4.784, 11.171], [8.763, 4.386, 11.216], [4.142, 7.826, 11.85], [2.022, 5.938, 6.079], [6.277, 7.185, 8.096], [9.774, 9.458, 13.098], [3.202, 4.806, 6.112], [3.911, 0.792, 6.782], [8.727, 9.536, 7.293], [6.487, 2.784, 9.519], [3.847, 7.892, 7.847], [0.533, 8.381, 13.181], [3.892, 2.138, 5.824], [4.679, 3.568, 7.836], [0.535, 7.675, 8.182], [0.061, 2.708, 6.372], [8.386, 2.788, 11.341], [7.195, 4.681, 5.874], [7.486, 8.92, 6.462], [1.434, 8.998, 8.426], [0.747, 5.16, 5.362], [7.283, 10.319, 13.29], [3.81, 9.864, 6.001], [0.053, 7.029, 9.599], [5.825, 2.532, 12.042], [7.922, 8.752, 11.159], [3.105, 2.395, 12.059], [7.202, 4.192, 7.412], [10.064, 4.243, 6.023], [7.978, 5.196, 12.342], [3.509, 6.24, 11.731], [5.148, 2.332, 8.764], [7.341, 6.294, 5.813], [0.371, 0.977, 8.628], [4.431, 3.3, 12.471], [2.156, 0.268, 10.368], [2.702, 7.331, 5.489], [9.688, 4.899, 7.475], [8.979, 2.593, 8.448], [5.714, 4.137, 5.396], [2.15, 6.06, 10.822], [4.388, 4.821, 11.968], [8.238, 4.877, 9.74], [9.943, 1.676, 7.497], [4.096, 9.052, 14.26], [5.21, 1.019, 7.778], [4.075, 10.495, 12.077], [10.484, 1.108, 23.478], [4.071, 1.832, 16.401], [10.462, 4.691, 19.759], [1.735, 3.501, 21.462], [3.487, 4.918, 21.943], [1.735, 2.256, 23.05], [8.741, 7.5, 23.053], [5.03, 3.592, 15.885], [6.987, 4.919, 21.942], [8.872, 3.385, 19.43], [6.982, 9.792, 15.997], [8.781, 8.616, 19.409], [9.653, 4.098, 15.089], [3.504, 0.793, 18.077], [8.952, 9.726, 17.707], [8.746, 8.75, 21.47], [7.004, 4.368, 19.754], [1.736, 6.029, 21.663], [10.488, 10.164, 21.956], [1.738, 8.75, 21.47], [1.699, 3.303, 19.306], [10.428, 7.463, 19.117], [10.491, 8.796, 23.432], [3.486, 8.798, 23.426], [8.736, 2.253, 23.048], [3.484, 3.551, 23.418], [7.968, 7.834, 13.761], [8.56, 2.881, 16.194], [10.485, 3.549, 23.423], [5.236, 0.78, 21.659], [8.83, 4.358, 17.663], [5.034, 9.825, 17.749], [5.648, 1.651, 18.596], [3.469, 9.894, 19.794], [5.182, 8.465, 19.224], [3.477, 5.847, 18.005], [5.238, 6.033, 21.655], [8.719, 6.889, 16.461], [6.984, 3.55, 23.414], [5.127, 7.069, 17.698], [3.484, 10.166, 21.952], [6.936, 0.353, 17.738], [3.491, 6.356, 23.471], [9.925, 1.399, 16.206], [8.738, 0.776, 21.664], [10.503, 9.938, 19.826], [0.607, 7.936, 14.746], [3.394, 2.161, 19.577], [3.486, 1.11, 23.474], [7.186, 7.415, 19.233], [1.734, 0.778, 21.665], [5.234, 3.506, 21.459], [6.986, 10.167, 21.951], [3.421, 7.369, 19.511], [6.988, 6.356, 23.47], [7.033, 9.941, 19.676], [8.742, 3.501, 21.462], [8.739, 6.029, 21.659], [10.55, 0.742, 18.063], [5.124, 3.292, 19.463], [5.235, 2.256, 23.044], [5.239, 7.502, 23.049], [10.487, 6.354, 23.475], [10.488, 4.916, 21.947], [3.759, 5.312, 15.95], [1.738, 7.501, 23.054], [1.987, 7.164, 17.366], [6.989, 8.798, 23.423], [1.699, 1.914, 17.763], [5.237, 8.755, 21.467], [6.984, 1.11, 23.472], [1.765, 8.543, 19.226], [6.967, 5.843, 17.7], [5.166, 4.394, 17.819], [10.623, 7.151, 12.213], [6.739, 1.946, 15.918], [8.352, 1.839, 18.201], [2.867, 7.224, 15.128], [3.471, 4.677, 19.789], [6.642, 6.619, 11.155], [1.774, 4.558, 17.745], [1.92, 9.096, 12.736], [1.429, 2.9, 15.638], [8.348, 5.681, 14.408], [6.874, 4.612, 15.66], [5.7, 0.302, 14.604], [8.938, 8.892, 15.59], [10.549, 5.917, 17.619], [1.74, 9.947, 17.791], [10.495, 2.138, 19.56]]}, "notes_on_the_results": {"known_limit": "Where our DFT code holds a lanthanide's 4f shell in the core, it uses pslibrary's PAW files with an added f projector. That projector was set by agreement with VASP, so a repeat in VASP isn't wholly independent. "}, "run_times": ["melt and quench of 2 cells with the learned potential PET-MAD, 64 runs (162 atoms): 2,286 to 7,151 s each on 4 vCPUs (AMD EPYC, Intel Xeon).", "r²SCAN relaxation in our DFT code, 127 runs (162 atoms): 120 to 1,140 s each on 16 vCPUs (AMD EPYC, Intel Xeon).", "HSE06 single point in our DFT code, 4 runs (162 atoms): 818 to 1,476 s each on 16 vCPUs (Intel Xeon)."]}